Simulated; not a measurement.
{"formula": "Sc6Zn5In", "space_group": "Immm", "property": "optical response and colour of a metal", "method": {"name": "r²SCAN", "program": "dft", "known_error": "In our tests on 21 metals, its reflectance near 633 nm missed the measured one by 4 percentage points in the median, but by 19 to 28 in copper, TiN and AuAl₂, and in an earlier test by 38 in VN."}, "notes": ["The spectrum is that of independent particles, without local fields or spin–orbit coupling. The free electrons' damping isn't calculated, but taken as 0.1 eV. The transitions between bands are smeared by 0.1 eV, and their lifetimes, which would smooth peaks and dips, are left out.", "A reflectance is a flat surface's at normal incidence, and the colour is that of its mirror reflection in daylight. They and ε are means over polarisations. The film is free-standing and has that mean ε, and the sunlight is AM1.5G. The sphere is far smaller than the wavelength, and a value for a range is a mean over photon energy.", "The lowest plasmon is taken as the first energy at which ε₁ rises through zero with an ε₂ under 2, or under 5 if that zero is sharp. The strongest peak of energy loss can lie far higher. Over 8 eV ε₁ often grazes zero, so the plasmon can be many eV wide, and another zero could have counted. Its energy hasn't been tested against measurement."], "values": {"unscreened_plasma_energy_of_free_electrons_eV": 3.39, "least_unscreened_plasma_energy_over_polarisations_eV": 3.17, "polarisation_of_plasmon_and_onset": "along a", "lowest_plasmon_eV": 13.6, "interband_onset_eV": null, "reflectance_percent": {"450 nm": 47, "550 nm": 49, "633 nm": 53, "650 nm": 53}, "permittivity_at_633_nm": {"ε1": 0.5, "ε2": 19}, "interband_ε2": {"0.5 eV": 19, "0.75 eV": 5.5, "1 eV": 7.9, "1.25 eV": 20, "1.5 eV": 25, "2 eV": 19, "3 eV": 12, "5 eV": 7.5}, "colour_CIELAB": {"L*": 76, "a*": 2, "b*": 3, "C*": 3}, "sunlight_absorbed_by_an_opaque_piece_percent": 48, "daylight_through_a_10_nm_film_percent": 28, "width_of_hyperbolic_range_eV": 0.0, "absorption_of_a_small_sphere_in_water_um2_per_um3": {"400 to 700 nm": 17, "700 to 1350 nm": 5.0}, "mean_interband_ε2_from_800_to_2500_nm": 14}, "structure": {"cell": {"a": 4.761, "b": 6.758, "c": 14.275}, "sites": [["Sc", "4g", 0, 0.2356, 0], ["Sc", "8l", 0, 0.2572, 0.3285], ["Zn", "2b", 0, 0.5, 0.5], ["Zn", "4i", 0, 0, 0.1676], ["Zn", "4j", 0.5, 0, 0.336], ["In", "2c", 0.5, 0.5, 0]], "relaxed_in": "r²SCAN", "starting_structure": "a calculated one from the Alexandria database"}, "ground_state": {"method": "r²SCAN", "program": "dft", "energy_above_hull_meV_per_atom": 6, "magnetic_order": "none"}, "notes_on_the_results": {"notes": ["The free electrons' plasma energy is 3.39 eV (3.6 along a, 3.2 along b and 3.4 along c). The plasmon is given for light polarised along a, where the crystal conducts best. That polarisation's ε₁ first rises through zero at 0.89 eV, but with an ε₂ of 5.9 that is too damped to count as a plasmon. The lowest zero that is sharp, or has little loss, is the plasmon at 13.60 eV.", "Up to 8 eV, the mean ε₂ of the transitions between bands has local peaks of 26 at 1.4 eV, 13 at 5.8 eV and 3.5 at 7.6 eV. For light polarised along a, the ε₂ of the transitions between bands is already over 1 at 0.3 eV, the lowest energy that is looked at, so no onset is given. A clear window, in which it stays under 1 just above the plasmon, is looked for only where the plasmon lies under 5 eV.", "Between 0.5 and 5 eV, a small sphere of it in water absorbs with its most prominent peak at 0.85 eV, where its cross-section for each volume is 12 μm² per μm³ and ε is −3.4 + 5.8i for the polarisation that absorbs most. By 5 eV that cross-section has risen further, to 59. The sphere's plasmon needs ε₁ near −3.5 and a small ε₂.", "From 3.63 eV to 4.13 eV, ε₁ is negative for one polarisation and positive for another, and that is the widest of several such stretches. But to count as hyperbolic it has to be larger in size than ε₂ in both, and no such range is 0.05 eV wide. Within that stretch it comes nearest at 3.80 eV, where ε is 0.26 + 9.0i along a, 0.72 + 9.5i along b and −0.37 + 9.0i along c."]}, "run_times": {"this_property": ["r²SCAN single point with independent-particle optics (12 atoms, 243 k-points, 97 empty bands): 45 min on 4 vCPUs (AMD EPYC)."]}}